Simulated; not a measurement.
{"material": "amorphous SiO₂/largely crystalline HfO₂ with an oxide layer of 75% Sn and 25% C", "family": "dipole layers between amorphous silica and largely crystalline hafnia", "design": {"dopant": "C", "codopant": "Sn", "share": 75}, "added_cations_1e14_per_cm2": {"C": 1.81, "Sn": 5.44}, "method": "Learned potentials made this structure. NEP89 quenched the two films, and PET-MAD relaxed them, and then, with every mass set to 25 u, melted the middle of the stack at 5000 K, held it at 3200 K for 4.5 ps, cooled it to 1400 K in 9 ps and then to 100 K, and relaxed it. r²SCAN at 500 eV (PAW, Γ point, dipole correction) then relaxed it for up to 12 steps, towards 0.12 eV/Å. Atoms tagged 0 stayed where the potentials put them, and those tagged 2 moved as one body. The undoped stacks' and crystalline oxides' values were calculated beforehand in the DFT code, with the same PAW files. A threshold shift is the vacuum step of a blank, which is the same stack with a layer of HfO₂, less this stack's. In trials with C alone, no chain of bonds joined the silica to the hafnia in 12 of 16 cells. The shift of such a cell is that of two separate faces with the oxide between them, and not of a bonded gate stack. About half of the carbon was free CO₂.", "check_against_measurements": "This method missed its check: for six elements, differences between mean shifts were 0.32 V off, where 0.25 was allowed and predicting no change gives 0.44. That supports a large change's direction, and not its size. The other quantities are unchecked. No measured shift was compared for C. No measured shift was compared for Sn.", "limits": "There is no silicon channel, gate metal or fixed charge, and the layer was put at the interface by hand. The potentials have no explicit long-range electrostatics. PET-MAD's energies favour large dipoles more than r²SCAN's do, so it probably exaggerates differences between layers. The slab's free faces can set its gap. The melt's height is fixed by an assumed volume for each oxide, which the added thickness mostly repeats.", "note": "This is one small glass. Its step scatters from glass to glass by 0.6 to 1.2 V, depending on the layer, so only the mean of many is a prediction. A state's shares are as the DFT code divides it among the atoms, and another division would give other shares.", "zero_of_the_shifts": "The blank only adds HfO₂ to HfO₂, which should shift nothing, yet its vacuum step lies 0.26 ± 0.05 V from that of the stack with no layer, for an unknown cause. So the zero of these shifts is unsure by about that much, and those from the blank were mostly more negative than the measured ones. This layer's mean shift is negative from the blank and positive from the stack with no layer, so the calculation doesn't show which way it moves a threshold.", "threshold_shift_of_all_cells_V": {"mean": -0.036, "standard_error": 0.083, "cells": 109, "mean_from_the_stack_with_no_layer": 0.243}, "r2SCAN": {"vacuum_step_hafnia_less_silica_eV": -2.828, "slab_gap_eV": 3.009, "highest_filled_state_shares": {"O": 0.96, "Si": 0.02, "Hf": 0.0, "Sn": 0.01, "C": 0.0}, "lowest_empty_state_shares": {"O": 0.57, "Si": 0.02, "Hf": 0.06, "Sn": 0.35, "C": 0.01}, "threshold_shift_V": 0.933, "largest_force_left_eV_per_angstrom": 0.744, "dopants": {"C": {"effective_coordination_number": 2.49, "oxygen_bond_angstrom": 1.22, "share_of_its_oxygens_on_Si": 0.4, "share_of_its_oxygens_on_Hf": 0.2}, "Sn": {"effective_coordination_number": 5.06, "oxygen_bond_angstrom": 2.032, "share_of_its_oxygens_on_Si": 0.36, "share_of_its_oxygens_on_Hf": 0.44}}, "Si_O_Si_bridges": 41, "oxygens_on_one_Si": 14, "O_O_bonds": 0}, "structure_from_the_learned_potentials": {"cell_angstrom": [10.5, 10.5, 29.0], "elements": "O O O O Si Si O Si Si Si Si O O Si O O O O Si O O O Si O O O Si Si O Si Si Si Si O O O O Si O O O Si O Si O O O O Si O O O O O O Si Si O Si O O O O O Si O O O O Si O O Hf O O O O O O O O O O O O O O Hf O Hf O Hf O O Hf O O O O O Hf Hf O Hf O O O O O Hf O Hf Hf Hf O Hf O Hf O Hf O O O O O O Hf Hf Hf O Hf O O O Hf Hf Hf O O O O Hf Hf O Sn O O O O Sn O O Sn C O O O Sn O O O O Sn Sn O C O O", "tags": "111001101011111101001001001001000101011101111011100000110100111010100101112111121122211222112212121121212222222112221212121211122212112121121112111111111111111111111111", "positions_angstrom": [[1.259, 3.602, 10.62], [0.454, 9.62, 16.698], [0.679, 7.225, 14.809], [1.158, 9.436, 7.095], [10.282, 9.322, 7.902], [6.003, 7.046, 12.61], [4.632, 2.188, 12.756], [3.871, 9.848, 6.41], [1.498, 2.031, 11.16], [7.702, 5.45, 6.361], [3.551, 0.428, 9.351], [3.744, 6.754, 10.383], [0.782, 6.488, 10.311], [4.231, 7.837, 16.743], [3.502, 9.316, 16.988], [7.105, 7.93, 13.344], [6.388, 6.367, 6.162], [3.4, 1.656, 15.022], [8.786, 3.986, 8.754], [4.925, 8.612, 6.24], [10.215, 4.674, 8.875], [4.45, 1.598, 8.731], [5.206, 7.167, 6.923], [0.316, 0.993, 11.61], [5.641, 7.363, 8.488], [8.546, 9.056, 5.322], [3.183, 7.34, 11.796], [4.771, 2.083, 7.218], [7.656, 3.997, 5.627], [1.075, 4.957, 9.663], [1.164, 9.407, 5.484], [3.706, 4.853, 7.818], [9.131, 0.048, 5.725], [4.885, 4.962, 8.989], [3.899, 6.18, 6.882], [8.307, 3.353, 10.146], [9.299, 10.493, 7.354], [7.861, 2.095, 11.084], [6.102, 0.005, 12.69], [4.539, 7.749, 12.628], [9.624, 7.906, 7.441], [9.598, 10.404, 11.792], [2.14, 8.496, 11.283], [8.298, 2.896, 14.174], [4.343, 0.115, 10.761], [0.422, 7.996, 5.076], [2.197, 1.188, 9.912], [6.218, 6.51, 11.048], [5.193, 6.395, 9.749], [3.931, 3.467, 6.986], [6.352, 2.299, 7.086], [4.395, 0.877, 6.175], [0.125, 0.099, 5.018], [2.744, 9.601, 5.225], [8.243, 1.608, 15.187], [3.359, 2.632, 13.69], [9.46, 7.758, 5.806], [10.051, 8.816, 11.614], [7.792, 2.586, 6.432], [8.871, 6.288, 5.585], [6.286, 1.93, 10.872], [8.523, 0.63, 10.769], [6.025, 5.585, 13.514], [8.246, 1.367, 5.442], [5.288, 1.028, 11.794], [8.867, 2.793, 7.643], [2.178, 2.238, 12.619], [2.251, 5.004, 8.517], [7.91, 5.144, 7.967], [0.683, 8.124, 10.645], [3.472, 9.816, 7.998], [0.327, 9.093, 9.379], [1.747, 2.461, 18.547], [3.756, 6.982, 15.493], [1.408, 9.404, 23.979], [5.542, 9.45, 20.19], [8.505, 7.836, 18.214], [0.647, 0.817, 14.551], [9.023, 6.049, 16.625], [6.651, 5.906, 23.982], [3.075, 9.351, 19.952], [0.553, 4.218, 18.418], [1.723, 7.654, 22.162], [9.466, 9.409, 23.93], [9.463, 5.914, 23.937], [9.525, 3.82, 14.652], [0.36, 2.44, 20.1], [5.504, 0.657, 23.551], [4.253, 4.164, 21.969], [8.095, 5.91, 22.46], [5.644, 2.369, 19.92], [4.466, 7.705, 19.93], [4.253, 0.657, 21.964], [6.979, 4.159, 22.166], [7.123, 6.124, 17.732], [6.978, 0.658, 22.166], [6.059, 4.638, 18.694], [4.209, 5.916, 23.927], [8.459, 5.847, 20.252], [3.366, 5.889, 20.291], [5.507, 4.158, 23.554], [4.483, 0.691, 19.751], [6.977, 7.658, 22.169], [4.468, 4.043, 19.827], [1.726, 0.657, 22.162], [9.505, 0.658, 21.976], [9.465, 2.408, 23.931], [6.652, 9.408, 23.982], [1.724, 4.16, 22.156], [2.841, 9.406, 22.446], [4.21, 9.409, 23.919], [9.838, 0.632, 19.885], [10.114, 4.254, 16.493], [0.261, 0.656, 23.557], [9.504, 4.16, 21.977], [5.503, 7.657, 23.555], [5.871, 10.122, 15.523], [0.261, 4.157, 23.558], [6.289, 7.235, 19.359], [0.258, 7.655, 23.56], [8.629, 0.74, 18.15], [1.407, 5.903, 23.98], [8.284, 9.5, 20.307], [1.408, 2.41, 23.973], [3.122, 4.095, 18.37], [3.101, 2.364, 20.3], [7.028, 2.455, 18.384], [2.844, 5.908, 22.449], [8.093, 9.408, 22.458], [4.21, 2.409, 23.918], [9.586, 4.119, 19.879], [6.652, 2.408, 23.978], [6.902, 3.797, 14.437], [3.491, 1.252, 18.001], [8.095, 2.408, 22.457], [9.778, 7.511, 19.854], [2.842, 2.409, 22.444], [5.91, 2.528, 16.815], [8.334, 2.438, 20.278], [9.506, 7.655, 21.976], [0.567, 5.965, 20.083], [1.914, 5.772, 18.533], [7.011, 9.214, 18.777], [4.253, 7.656, 21.966], [1.778, 9.324, 18.286], [0.782, 7.487, 18.032], [3.166, 4.146, 14.234], [8.519, 3.918, 17.985], [8.614, 9.329, 15.744], [9.991, 7.822, 16.244], [8.266, 2.549, 12.611], [3.551, 7.118, 18.131], [2.27, 5.936, 14.647], [6.499, 5.026, 14.591], [2.378, 6.304, 12.715], [5.998, 0.429, 18.286], [1.062, 0.612, 18.711], [4.728, 0.985, 16.345], [2.223, 9.757, 13.882], [0.245, 2.276, 16.842], [5.849, 7.803, 17.058], [8.957, 10.359, 13.264], [7.251, 9.786, 14.119], [9.626, 0.631, 16.311], [0.286, 9.24, 19.934], [1.461, 0.04, 14.22], [1.428, 5.209, 16.403], [6.511, 5.57, 15.716]]}, "structure_after_r2SCAN": {"cell_angstrom": [10.5, 10.5, 29.0], "elements": "O O O O Si Si O Si Si Si Si O O Si O O O O Si O O O Si O O O Si Si O Si Si Si Si O O O O Si O O O Si O Si O O O O Si O O O O O O Si Si O Si O O O O O Si O O O O Si O O Hf O O O O O O O O O O O O O O Hf O Hf O Hf O O Hf O O O O O Hf Hf O Hf O O O O O Hf O Hf Hf Hf O Hf O Hf O Hf O O O O O O Hf Hf Hf O Hf O O O Hf Hf Hf O O O O Hf Hf O Sn O O O O Sn O O Sn C O O O Sn O O O O Sn Sn O C O O", "tags": "111001101011111101001001001001000101011101111011100000110100111010100101112111121122211222112212121121212222222112221212121211122212112121121112111111111111111111111111", "positions_angstrom": [[1.26, 3.604, 10.577], [0.374, 9.112, 16.284], [0.737, 6.851, 14.393], [1.158, 9.436, 7.095], [10.282, 9.322, 7.902], [6.061, 6.769, 12.471], [4.866, 1.802, 12.731], [3.871, 9.848, 6.41], [1.512, 2.019, 10.983], [7.702, 5.45, 6.361], [3.507, 0.418, 9.262], [3.787, 6.801, 10.184], [0.759, 6.498, 10.271], [4.187, 7.568, 16.289], [3.221, 8.876, 16.446], [7.241, 7.616, 13.122], [6.388, 6.367, 6.162], [3.326, 1.519, 14.781], [8.786, 3.986, 8.754], [4.925, 8.612, 6.24], [10.204, 4.673, 8.886], [4.45, 1.598, 8.731], [5.206, 7.167, 6.923], [0.299, 1.088, 11.551], [5.641, 7.363, 8.488], [8.546, 9.056, 5.322], [3.257, 7.251, 11.633], [4.771, 2.083, 7.218], [7.656, 3.997, 5.627], [1.072, 4.97, 9.643], [1.164, 9.407, 5.484], [3.706, 4.853, 7.818], [9.131, 0.048, 5.725], [4.911, 4.888, 8.943], [3.899, 6.18, 6.882], [8.293, 3.291, 10.116], [9.299, 10.493, 7.354], [7.817, 1.952, 10.899], [6.277, -0.382, 12.185], [4.63, 7.527, 12.5], [9.624, 7.906, 7.441], [9.677, 10.424, 11.729], [2.181, 8.434, 11.275], [8.346, 2.667, 13.961], [4.227, 0.005, 10.668], [0.422, 7.996, 5.076], [2.11, 1.154, 9.718], [6.255, 6.256, 10.927], [5.234, 6.318, 9.658], [3.931, 3.467, 6.986], [6.352, 2.299, 7.086], [4.395, 0.877, 6.175], [0.125, 0.099, 5.018], [2.744, 9.601, 5.225], [8.282, 1.511, 15.126], [3.52, 2.419, 13.425], [9.46, 7.758, 5.806], [10.141, 8.84, 11.652], [7.792, 2.586, 6.432], [8.871, 6.288, 5.585], [6.271, 1.701, 10.602], [8.59, 0.53, 10.655], [6.152, 5.344, 13.398], [8.246, 1.367, 5.442], [5.364, 0.756, 11.57], [8.867, 2.793, 7.643], [2.426, 2.079, 12.294], [2.251, 5.004, 8.517], [7.91, 5.144, 7.967], [0.714, 8.117, 10.625], [3.472, 9.816, 7.998], [0.325, 9.104, 9.389], [1.897, 1.909, 17.968], [3.909, 6.665, 15.016], [1.511, 8.839, 23.391], [5.722, 8.905, 19.555], [8.678, 7.334, 17.611], [1.001, 0.044, 14.034], [9.224, 5.463, 16.152], [6.754, 5.341, 23.394], [3.207, 8.813, 19.435], [0.747, 3.673, 17.876], [1.826, 7.089, 21.574], [9.569, 8.844, 23.341], [9.565, 5.348, 23.348], [9.776, 3.394, 14.098], [0.489, 1.894, 19.546], [5.606, 0.091, 22.962], [4.356, 3.598, 21.381], [8.198, 5.344, 21.872], [5.758, 1.774, 19.464], [4.645, 7.18, 19.315], [4.356, 0.091, 21.376], [7.082, 3.593, 21.578], [7.559, 5.336, 17.565], [7.08, 0.092, 21.578], [6.304, 3.967, 18.377], [4.312, 5.351, 23.339], [8.568, 5.305, 19.543], [3.499, 5.339, 19.716], [5.61, 3.593, 22.966], [4.621, 0.124, 19.204], [7.08, 7.093, 21.58], [4.584, 3.448, 19.281], [1.829, 0.091, 21.574], [9.608, 0.093, 21.388], [9.568, 1.842, 23.343], [6.755, 8.843, 23.394], [1.826, 3.595, 21.568], [2.944, 8.84, 21.858], [4.313, 8.844, 23.331], [9.929, 0.085, 19.325], [10.333, 3.737, 15.958], [0.363, 0.091, 22.969], [9.607, 3.595, 21.389], [5.606, 7.092, 22.966], [5.754, 9.899, 14.924], [0.364, 3.592, 22.969], [6.42, 6.61, 18.712], [0.361, 7.09, 22.972], [8.751, 0.211, 17.627], [1.51, 5.338, 23.392], [8.425, 8.883, 19.717], [1.511, 1.845, 23.385], [3.271, 3.564, 17.806], [3.204, 1.814, 19.742], [7.149, 1.909, 17.909], [2.946, 5.343, 21.86], [8.196, 8.843, 21.87], [4.313, 1.844, 23.33], [9.811, 3.548, 19.333], [6.754, 1.842, 23.39], [7.201, 3.757, 14.516], [3.63, 0.748, 17.5], [8.198, 1.842, 21.868], [9.91, 7.028, 19.295], [2.945, 1.844, 21.856], [5.908, 2.279, 16.441], [8.466, 1.887, 19.727], [9.608, 7.09, 21.388], [0.651, 5.391, 19.578], [2.063, 5.251, 18.04], [7.109, 8.735, 18.026], [4.355, 7.091, 21.378], [1.795, 8.785, 17.82], [0.877, 6.951, 17.584], [3.441, 3.959, 13.857], [8.7, 3.408, 17.51], [8.499, 8.928, 15.378], [9.957, 7.356, 15.78], [7.977, 2.335, 12.471], [3.608, 6.652, 17.598], [2.397, 5.642, 14.253], [6.628, 4.918, 14.52], [2.474, 6.051, 12.354], [6.162, 0.024, 17.727], [1.177, 0.089, 18.204], [4.806, 0.784, 15.848], [2.949, 9.309, 13.757], [0.418, 1.738, 16.279], [5.669, 7.95, 16.761], [9.001, 10.399, 13.23], [7.262, 9.491, 13.749], [9.694, 0.171, 15.734], [0.443, 8.718, 19.466], [1.975, -0.586, 13.91], [1.592, 4.758, 15.91], [6.531, 5.511, 15.624]]}, "run_times": ["melt and quench of 2 cells with the learned potential PET-MAD, 64 runs (168 atoms): 2,251 to 5,944 s each on 4 vCPUs (AMD EPYC, Intel Xeon).", "r²SCAN relaxation, 119 runs (168 atoms): 182 to 920 s each on 16 vCPUs (AMD EPYC, Intel Xeon).", "HSE06 single point, 4 runs (168 atoms): 528 to 928 s each on 16 vCPUs (AMD EPYC, Intel Xeon)."]}